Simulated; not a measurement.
{"formula": "La2Mn2Se5", "space_group": "Ima2", "property": "effective masses", "method": {"name": "r²SCAN+rVV10 without spin–orbit coupling or phonons, as the bare bands' conductivity masses, averaged over each edge's carriers at 300 K", "program": "The DFT code and BoltzTraP2 26.3.1", "known_error": "We have no test on magnets, whose masses depend strongly on the functional."}, "notes": ["A carrier's mass is the harmonic mean over directions.", "The distance to the next band is the least at one k-point, among the states within 0.1 eV of the edge.", "The moments are held in their order, which a real crystal may have lost at 300 K. Another order, even of nearly the same energy, can halve or double a heavy mass.", "Values are capped at 50 mₑ. A heavier mass is only rough, and the interpolation's noise can make it far too light.", "The remaining notes are on the crystal's structure and ground state.", "Without a U, the gap in r²SCAN+rVV10 of a compound with moments on an open d shell can be several times too narrow.", "r²SCAN+rVV10 can choose the wrong magnetic order, or give one to a crystal that really has none."], "caution": "Some of these results are doubtful; see the notes after them.", "values": {"electron_mass_mₑ": 1.1, "electron_masses_by_direction_mₑ": {"along b": 0.58, "along a": 1.0, "along c": "over 50"}, "electron_density_of_states_mass_mₑ": 1.9, "effective_density_of_conduction_states_at_300_K_per_cm3": 6.6e+19, "distance_to_the_next_conduction_band_of_its_spin_eV": 0.03, "hole_mass_mₑ": 0.52, "hole_masses_by_direction_mₑ": {"along c": 0.23, "along b": 0.75, "along a": "over 50"}, "hole_density_of_states_mass_mₑ": 1.4, "effective_density_of_valence_states_at_300_K_per_cm3": 4.1e+19, "distance_to_the_next_valence_band_of_its_spin_eV": 0.0}, "structure": {"cell": {"a": 18.657, "b": 7.416, "c": 6.878}, "sites": [["La", "8c", 0.1029, 0.0456, 0], ["Mn", "4a", 0, 0, 0.4734], ["Mn", "4b", 0.25, 0.5871, 0.0491], ["Se", "4b", 0.25, 0.5935, 0.4186], ["Se", "8c", 0.0221, 0.7349, 0.2387], ["Se", "8c", 0.1438, 0.0811, 0.4278]], "relaxed_in": "r²SCAN+rVV10", "starting_structure": "a calculated one from the Alexandria database"}, "ground_state": {"method": "r²SCAN+rVV10", "program": "dft", "energy_above_hull_meV_per_atom": 102, "magnetic_order": "antiferromagnetic"}, "notes_on_the_results": {"notes": ["Electrons: 0.58 mₑ along b, 1.03 along a and 58 along c, with a harmonic mean of 1.10. Their density-of-states mass, with all bands and valleys, is 1.91 mₑ. At the edge's own wavevector, the next band of its spin lies 0.25 eV higher. Among the states within 0.1 eV of the edge, that vertical distance falls to about 0.03 eV.", "Holes: 0.23 mₑ along c, 0.75 along b and 290 along a, with a harmonic mean of 0.52. Their density-of-states mass, with all bands and valleys, is 1.40 mₑ. At the edge's own wavevector, the next band of its spin lies 0.01 eV lower. Among the states within 0.1 eV of the edge, that vertical distance falls to zero.", "The gap of these bands, 0.81 eV, is well under HSE06's, 1.46, so a light band's mass is probably too light.", "The magnetic cell is twice as large as the crystal's primitive cell. That folds the bands, so the next band can be the same one, brought from another wavevector."]}, "run_times": {"this_property": ["r²SCAN+rVV10 single point with band energies, 9 runs (36 atoms, 48 k-points, spin-polarised): from 46 s (bands at 1 k-point) to 11 min (bands at 244 k-points) on 16 vCPUs (AMD EPYC), summing to 61 min.", "BoltzTraP2, band interpolation and Boltzmann transport (36 atoms, 12 bands, 589 irreducible k-points): 9 s on 4 vCPUs (AMD EPYC).", "Together these used 16 vCPU-hours."]}}